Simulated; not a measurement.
{"formula": "VF3", "space_group": "I4_1/a", "property": "magnetocrystalline anisotropy and orbital moments", "method": {"name": "r²SCAN with spin–orbit coupling, in the projected form, by second variation, without the spins' canting", "program": "dft", "known_error": "Our tests hardly cover such a crystal, and so don't give its error. r²SCAN has no unique form for spins that can tilt. On 60 random magnets with small cells, in the DFT code but with older PAW data and coarser k-meshes, the spin–orbit part in its multicollinear form, which we trust less, differed from the projected form's by a median of 21%, and had the other sign for 6."}, "notes": ["The remaining notes are on the crystal's structure and ground state.", "In our tests on five chlorides and bromides, the gap in r²SCAN with a U was up to 1.5 eV too narrow. We have tested no fluoride, whose gap may be several eV too narrow.", "r²SCAN+U can choose the wrong magnetic order, or give one to a crystal that really has none.", "With a U, an order of the d orbitals can distort a crystal far more than it really does."], "caution": "Some of these results are doubtful; see the notes after them.", "structure": {"origin_choice": 2, "cell": {"a": 7.322, "c": 10.391}, "sites": [["V", "8c", 0, 0, 0], ["F", "8e", 0, 0.25, 0.3107], ["F", "16f", 0.1863, 0.0622, 0.1213]], "relaxed_in": "r²SCAN+U (U = 1 eV on V)", "starting_structure": "a calculated one from the Open Quantum Materials Database"}, "values": {"anisotropy_constant_MJ_per_m3": -0.0073, "anisotropy_energy_meV_per_magnetic_atom": -0.0032, "easy_plane_at_right_angles_to": "c", "direction_is_clear_of_the_known_error": false, "spin_magnetisation_T": 0.33, "orbital_moments_μB": {"spins along c": {"V": -0.03}, "spins along a": {"V": -0.032}}}, "ground_state": {"method": "r²SCAN+U", "program": "dft", "energy_above_hull_meV_per_atom": 15, "magnetic_order": "ferromagnetic"}, "notes_on_the_results": {"notes": ["These values may be far off, even in sign, since it is an insulator whose V has 2 of one spin's d orbitals, and none of the other's, over 80% full.", "Spin–orbit coupling is added to the collinear state by second variation. In r²SCAN the spin moments within atomic spheres are V 1.53 μB. This calculation leaves out the U, so its moments and gap differ from the ground state's. Without spin–orbit coupling, and on a rough k-mesh, the gap is about 0.6 eV.", "The spins come out lying in the plane at right angles to c. Along c they cost 0.0032 meV per magnetic atom more, so K = −0.0073 MJ/m³. K is less than semilocal functionals usually miss by in an insulator, so which direction is easier isn't settled.", "In meV per magnetic atom, the energy along a less that along c is made of −0.0034 from spin–orbit coupling in second variation and +0.0002 from the dipolar fields between the atoms (without a sample's shape). Half the change in each element's spin–orbit energy is V −0.0058, F +0.0024. That splits what two elements cause together equally between them, and would add up to the first part if second order were exact.", "Orbital moments are means over a site's atoms, projected on orthogonalised (Löwdin) atomic orbitals, in second variation, and positive where parallel to the atom's spin.", "The anisotropy field 2|K|/M would be 0.055 T, but no field, magnetic hardness or energy product is given as a value, since K's sign isn't settled.", "The dipolar part is summed over the spin density of the run without spin–orbit coupling. It leaves out each atom's field on itself, taking an atom to be all the points that lie nearest to it. With touching spheres as the atoms, it would be +0.0001 meV per magnetic atom, in place of +0.0002.", "In its projected form, r²SCAN sees the spin density only along the direction that is being tested, so a tilt of the spins away from that direction has no exchange field. Symmetry lets the spins cant when they lie along some of these directions. The projected form leaves out the energy of that canting, which can exceed the whole anisotropy, and reverse its sign. Second variation in the multicollinear form, which includes canting but can also give an ion a false anisotropy, above all one of spin ½, would make the whole energy along a less that along c +0.0169 meV per magnetic atom, in place of −0.0032, and c the easiest direction.", "The finest k-mesh has 512 points, with a smearing of 0.05 eV. The directions are compared by their free energies at that smearing. The PAW data and the cutoff, of 627 eV, are the defaults of the DFT code.", "The anisotropy is for 0 K, and includes the dipolar energy. We haven't tested the orbital moments against measurements. The anisotropy belongs to the distorted crystal, and can be quite different in space group Fd-3m, with which the relaxation began.", "The remaining notes are on the crystal's structure and ground state.", "The crystal's structure is within 0.1 Å of space group Fd-3m.", "The crystal's relaxation began in space group Fd-3m with 16 atoms in the primitive cell, and didn't keep that symmetry.", "The crystal lies 15 meV per atom above another structure of this formula, one from the Materials Project in space group R-3c."]}, "run_times": {"this_property": ["r²SCAN single point (16 atoms, 4×4×4 k-mesh, spin-polarised): 25 s on 4 vCPUs (Intel Xeon).", "NumPy and SciPy, dipolar sum over the spin density: 16 s on 4 vCPUs (Intel Xeon).", "r²SCAN single point with force-theorem magnetic anisotropy, continued from the converged state, 2 runs (16 atoms, 4×4×4 k-mesh, 8×8×8 k-mesh for the non-self-consistent bands, spin-polarised): 2.6 to 4.2 min each on 4 vCPUs (Intel Xeon).", "Together these used 30 vCPU-minutes."]}}